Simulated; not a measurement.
{"formula": "TiGeSi", "space_group": "C2/c", "property": "plasma frequency and Fermi velocity", "method": {"name": "r²SCAN", "program": "The DFT code and BoltzTraP2 26.3.1", "known_error": "In our tests on 28 metals, its plasma frequencies missed the measured ones by 13% in the median and were mostly too high, most of all in the magnets Fe and FeSn, at 1.7 and 2.6 times the measured."}, "notes": ["BoltzTraP2 interpolated the bands from 687 irreducible k-points. The sums over the Fermi surface are at 300 K, without spin–orbit coupling. The plasma frequency is Drude's, unscreened. All electrons are taken to have one mean free path λ, which isn't calculated. Correlations that make electrons heavier are left out."], "values": {"plasma_frequency_eV": 5.15, "rms_fermi_velocity_1e5_m_per_s": 6.45, "resistivity_times_mean_free_path_1e-16_ohm_m2": 12.9, "lowest_plasma_frequency_eV": 4.96, "highest_plasma_frequency_eV": 5.31, "resistivity_times_mean_free_path_along_best_axis_1e-16_ohm_m2": 11.4, "resistivity_times_mean_free_path_along_worst_axis_1e-16_ohm_m2": 14.6}, "structure": {"cell": {"a": 4.901, "b": 8.438, "c": 4.963, "beta": 119.43}, "sites": [["Ti", "4e", 0, 0.1237, 0.25], ["Ge", "4e", 0, 0.7927, 0.25], ["Si", "4e", 0, 0.4634, 0.25]], "relaxed_in": "r²SCAN", "starting_structure": "an ordered model of a disordered alloy, made by putting other elements into a structure from the Materials Project or the Crystallography Open Database and relaxing it with the learned potential PET-OMat"}, "ground_state": {"method": "r²SCAN", "program": "dft", "energy_above_hull_meV_per_atom": 96, "magnetic_order": "none"}, "notes_on_the_results": {"notes": ["The plasma frequency is 5.31 eV at 14° from the normal to the bc plane, 5.18 along b and 4.96 at 14° from c, with a root mean square of 5.15.", "The resistivity times λ is 11.4 × 10⁻¹⁶ Ω m² at 9° from a, 13.1 along b and 14.6 at 9° from the normal to the ab plane, with a harmonic mean of 12.9.", "The remaining notes are on the crystal's structure and ground state.", "Another structure of this formula, one from Alexandria in space group Cmcm, lies 40 meV per atom below the crystal."]}, "run_times": {"this_property": ["r²SCAN single point with band energies (6 atoms, 8×8×8 k-mesh, bands at 256 k-points): 16 s on 4 vCPUs (AMD EPYC).", "r²SCAN single point with band energies, 2 runs (6 atoms, 8×8×8 k-mesh): 8 s (bands at 320 k-points) and 9 s (bands at 687 k-points) on 16 vCPUs (AMD EPYC).", "BoltzTraP2, band interpolation and Boltzmann transport, 2 runs (6 atoms): 10 s (4 bands, 256 irreducible k-points) and 13 s (5 bands, 687 irreducible k-points) on 4 vCPUs (AMD EPYC).", "Together these used 7.1 vCPU-minutes."]}}